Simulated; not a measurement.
{"formula": "RbSb2", "space_group": "C2/m", "property": "spin–orbit splittings at the band edges", "method": {"name": "r²SCAN with spin–orbit coupling", "program": "dft", "known_error": "In our tests on 11 semiconductors with no atom heavier than tellurium, r²SCAN's split-off energies were typically 5% under the measured ones (in Carrier and Wei, arXiv:cond-mat/0403409), while its gaps are usually too narrow, and its spin splittings have had only one test against measurement (Sakano et al., arXiv:1205.3005)."}, "notes": ["The bands, and so the gap, were made self-consistent with spin–orbit coupling, with no atom moved.", "The crystal has an inversion, which with time reversal keeps every level twofold, so no band's spins are split.", "Coordinates of k are in the reciprocal axes of the conventional cell.", "The remaining notes are on the crystal's structure and ground state.", "Without spin–orbit coupling, a narrow gap in r²SCAN+rVV10 of a compound of Sb, Te, Hg or Tl can be too wide as well as too narrow."], "structure": {"cell": {"a": 13.911, "b": 4.166, "c": 8.592, "beta": 105.25}, "sites": [["Rb", "4i", 0.1637, 0, 0.1993], ["Sb", "4i", 0.0968, 0, 0.6093], ["Sb", "4i", 0.4331, 0, 0.1847]], "relaxed_in": "r²SCAN+rVV10", "starting_structure": "a calculated one from the Materials Project"}, "values": {"r²SCAN_gap_without_the_coupling_eV": 0.65, "r²SCAN_gap_with_the_coupling_eV": 0.6, "valence_top_at": "zone-boundary point k = (1, 0, 0)", "conduction_bottom_at": "zone-boundary point k = (0, 0, 0.5)", "valence_spin_splitting_meV": 0, "valence_spin_splitting_coefficient_α_eV_Å": 0, "conduction_spin_splitting_meV": 0, "conduction_spin_splitting_coefficient_α_eV_Å": 0}, "ground_state": {"method": "r²SCAN+rVV10", "program": "dft", "energy_above_hull_meV_per_atom": 0, "magnetic_order": "none"}, "notes_on_the_results": {"notes": ["Without the coupling, neither edge is a threefold level that lies clear of the other bands, so no split-off energy is given."]}, "run_times": {"this_property": ["r²SCAN single point, 2 runs (6 atoms): 6 s (36 k-points) and 29 s (200 k-points) on 4 vCPUs.", "r²SCAN single point with band energies (6 atoms, 120 k-points, bands at 168 k-points): 10 s on 16 vCPUs (AMD EPYC).", "r²SCAN single point with band energies (6 atoms, 120 k-points, bands at 35 k-points): 13 s on 4 vCPUs (AMD EPYC).", "r²SCAN+SOC single point with band energies (6 atoms, 80 k-points, with a search for the band edges over many further k-points): 29 s on 16 vCPUs (Intel Xeon).", "Together these used 14 vCPU-minutes."]}}